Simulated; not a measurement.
{"formula": "NaLi3Zr2S6", "space_group": "C2/m", "property": "relaxed structure and formation energy", "method": {"name": "r²SCAN", "program": "dft", "known_error": "On compounds other than oxides and halides in our tests, it missed measured formation enthalpies by 0.06 eV per atom and volumes by 1.6% on average. Its competing phases and elements may have used any of our builds. Put on one zero, their energies agreed within 0.13 meV per atom in nine of ten, but about one magnetic run in fifty ended in another state."}, "notes": ["A learned potential took the relaxation's first steps, and DFT finished it. No distortion of lower symmetry was looked for, except any that an order of spins or orbitals brings, so the crystal may be unstable against one.", "The hull is built from a list of measured and predicted phases of these elements, in the same method. Most of those were relaxed by a learned potential and then loosely by DFT, which in a few left the potential's cell as it was.", "In our tests the cohesive energies of 22 transition metals missed by 0.4 eV per atom on average, and a compound carries its elements' errors in proportion.", "A label such as Li1 counts that element's sites, in the structure's order.", "Our list of phases has no other structure of this formula, so none was compared.", "The gap in r²SCAN is typically 20 to 30% too narrow, by our tests."], "values": {"formation_energy_eV_per_atom": -1.687, "energy_above_hull_meV_per_atom": 42, "cohesive_energy_eV_per_atom": 4.6, "band_gap_eV": 1.55, "gap_is_direct": false, "least_direct_gap_eV": 1.68, "density_g_per_cm3": 3.07, "volume_Å3_per_atom": 18.85, "magnetic_order": "none", "dimensions_of_bonding": 3, "is_polar": false, "nearest_neighbours_Å": {"Zr–S": 2.39, "Li–S": 2.58, "Na–S": 2.76}, "neighbours": {"Na": "6 S (4 at 2.76 and 2 at 2.80 Å) [NaS₆ octahedron, angles 85 to 95°]", "Li1": "6 S (4 at 2.59 and 2 at 2.70 Å) [LiS₆ octahedron]", "Li2": "6 S at 2.58 to 2.80 Å [LiS₆ octahedron, angles 83 to 98°]", "Zr": "6 S at 2.39 to 2.75 Å [ZrS₆ octahedron, uneven bonds, angles 82 to 99°]", "S1": "3 Zr (2 at 2.62 and 1 at 2.75 Å) and 3 Li (1 at 2.70 and 2 at 2.75 Å)", "S2": "2 Zr at 2.57 Å, 3 Li (1 at 2.58 and 2 at 2.80 Å) and 1 Na at 2.80 Å", "S3": "1 Zr at 2.39 Å, 3 Li (2 at 2.59 and 1 at 2.63 Å) and 2 Na at 2.76 Å"}, "shortest_distances_of_other_pairs_Å": {"Li–Zr": 3.61, "Na–Zr": 3.66, "Na–Li": 3.66, "Li–Li": 3.72, "Na–Na": 3.73, "Zr–Zr": 3.73}, "lowest_mixture_of_other_formulas": [{"formula": "Li2ZrS3", "space_group": "C2/m", "share_of_atoms": 0.667, "formation_energy_eV_per_atom": -1.732, "structure_is_by_analogy": true}, {"formula": "Na3LiZr2S6", "space_group": "C2/m", "share_of_atoms": 0.333, "formation_energy_eV_per_atom": -1.724, "structure_is_from": "Alexandria"}], "energy_above_that_mixture_meV_per_atom": 42}, "structure": {"cell": {"a": 16.221, "b": 3.728, "c": 7.66, "beta": 102.41}, "sites": [["Na", "2a", 0, 0, 0], ["Li", "2c", 0, 0, 0.5], ["Li", "4i", 0.3392, 0, 0.1697], ["Zr", "4i", 0.3443, 0, 0.6728], ["S", "4i", 0.1707, 0, 0.5721], ["S", "4i", 0.1763, 0, 0.1089], ["S", "4i", 0.4954, 0, 0.7317]], "relaxed_in": "r²SCAN", "before_relaxation": {"source": "a calculated one from the Alexandria database", "space_group": "C2/m", "cell": {"a": 16.272, "b": 3.734, "c": 7.697, "beta": 102.28}, "sites": [["Na", "2a", 0, 0, 0], ["Li", "2c", 0, 0, 0.5], ["Li", "4i", 0.3393, 0, 0.1687], ["Zr", "4i", 0.3444, 0, 0.6716], ["S", "4i", 0.1705, 0, 0.573], ["S", "4i", 0.177, 0, 0.1094], ["S", "4i", 0.4958, 0, 0.7307]]}}, "notes_on_the_results": {"notes": ["Through its 6 S, Na shares edges with 2 Na, 6 Li and 4 Zr, and corners with 6 Li. Through its 6 S, Li1 shares edges with 2 Na, 6 Li and 4 Zr, and corners with 4 Na and 2 Zr. Through its 6 S, Li2 shares edges with 2 Na, 6 Li and 4 Zr, and corners with 1 Na and 5 Zr. Through its 6 S, Zr shares edges with 2 Na, 6 Li and 4 Zr, and corners with 6 Li.", "The formation energy is relative to bcc Na, bcc Li, ω-Zr (lower in r²SCAN than its usual form) and orthorhombic S₈.", "No moments survive from a start with parallel spins.", "The band gap is indirect, from a point near k = (0.73, 0.06, 0.41) to the zone-boundary point k = (1, 0, 0). The least direct gap lies at Γ. Here k is in the reciprocal axes of the conventional cell."]}, "run_times": {"relaxation_and_ground_state": ["The learned potential PET-MAD, first guess at the structure, which DFT may not use (12 atoms): 14 s on 4 vCPUs (AMD EPYC).", "r²SCAN single point, 2 runs (12 atoms): 20 s (36 k-points, spin-polarised) and 29 s (200 k-points) on 4 vCPUs (Intel Xeon).", "r²SCAN relaxation (12 atoms, 36 k-points, 6 steps): 18 s on 4 vCPUs (Intel Xeon).", "r²SCAN single point with band energies (12 atoms, 36 k-points, bands at 109 k-points): 8 s on 16 vCPUs (Intel Xeon).", "r²SCAN single point with band energies, 2 runs (12 atoms, 36 k-points): 10 s (bands at 15 k-points) and 13 s (bands at 38 k-points) on 4 vCPUs (Intel Xeon).", "Together these used 9.1 vCPU-minutes."]}}